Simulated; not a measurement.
{"formula": "Sr2GdCu2NbO8", "space_group": "I4/mcm", "property": "Mössbauer parameters", "of": {"nucleus": "155Gd"}, "method": {"name": "r²SCAN", "program": "dft", "known_error": "In our tests its isomer shifts missed 17 measured ones by 0.02 mm/s on average, of a range of 0.7."}, "notes": ["The parameters are for atoms at rest. Velocities are for the γ ray of 86.5 keV. They are calculated without the U, on the structure and in the magnetic order that r²SCAN+U gave. The coupling is eQVzz, for the ground level's tabulated quadrupole moment Q of +1270 mb (Stone, IAEA, INDC(NDS)-0833, 2021).", "The isomer shift is against a source in SmPd₃, from the density at the nucleus by a straight line that is fitted to the measured shifts of 17 sites. Thirteen of those sites are in closely related silicides, and none is in an oxide. In our tests on three metals, Vzz was 0.4 to 1.6 times the measured one.", "Spin–orbit coupling is left out, which can move the gradients at and beside Gd. In our tests it moved some heavy elements' by next to nothing, and Bi's in Bi₂Se₃ by over half.", "The gradients are those of the magnetic state, whose order, uneven filling of the orbitals or slight distortion can give a site a gradient or an asymmetry that the structure's symmetry forbids.", "The remaining notes are on the crystal's structure and ground state.", "In our tests on ten oxides and oxychlorides of divalent Cu, the gap in r²SCAN with a U missed measured ones by 0.4 eV on average, and was from 1.0 too narrow to 0.4 too wide.", "r²SCAN+U can choose the wrong magnetic order, or give one to a crystal that really has none."], "caution": "The crystal's structure or ground state is in some doubt; see the notes after the results.", "values": {"sites": {"Gd": {"isomer_shift_mm_per_s": 0.56, "quadrupole_coupling_mm_per_s": -2.43, "Vzz_1e21_V_per_m2": -5.52, "asymmetry": 0, "Vzz_axis": "along c"}}}, "structure": {"cell": {"a": 5.468, "c": 23.3}, "sites": [["Sr", "8g", 0, 0.5, 0.1001], ["Gd", "4b", 0, 0.5, 0.25], ["Cu", "8f", 0, 0, 0.1792], ["Nb", "4c", 0, 0, 0], ["O", "8f", 0, 0, 0.0837], ["O", "8h", 0.1837, 0.6837, 0], ["O", "16l", 0.2434, 0.7434, 0.3135]], "relaxed_in": "r²SCAN+U (U = 3 eV on Cu)", "starting_structure": "a calculated one from the Open Quantum Materials Database"}, "ground_state": {"method": "r²SCAN+U", "program": "dft", "energy_above_hull_meV_per_atom": 5, "magnetic_order": "antiferromagnetic"}, "notes_on_the_results": {"notes": ["No hyperfine field is given, since in our tests at Eu and Gd its contact part was 3 to 8 times the whole measured field.", "The remaining notes are on the crystal's structure and ground state.", "The electrons with a U may settle in several states, and this is the lowest that a search found in this cell."]}, "run_times": {"this_property": ["r²SCAN single point (28 atoms, 25 k-points, spin-polarised): 1.8 min on 4 vCPUs (AMD EPYC).", "r²SCAN single point (28 atoms, 147 k-points, spin-polarised): 95 s on 16 vCPUs (AMD EPYC).", "r²SCAN single point with electric field gradients (28 atoms, 147 k-points, spin-polarised): 84 s on 16 vCPUs (AMD EPYC).", "Together these used 55 vCPU-minutes."]}}